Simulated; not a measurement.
{"formula": "CuBr", "space_group": "Fm-3m", "property": "relaxed structure and formation energy", "method": {"name": "r²SCAN", "program": "dft", "known_error": "On oxides and halides in our tests, it missed measured formation enthalpies by 0.07 eV per atom and volumes by 1% on average. Its competing phases and elements may have used any of our builds. Put on one zero, their energies agreed within 0.13 meV per atom in nine of ten, but about one magnetic run in fifty ended in another state."}, "notes": ["A learned potential took the relaxation's first steps, and DFT finished it. No distortion of lower symmetry was looked for, except any that an order of spins or orbitals brings, so the crystal may be unstable against one.", "The hull is built from a list of measured and predicted phases of these elements, in the same method. Most of those were relaxed by a learned potential and then loosely by DFT, which in a few left the potential's cell as it was.", "In our tests the cohesive energies of 22 transition metals missed by 0.4 eV per atom on average, and a compound carries its elements' errors in proportion.", "The formation energy is relative to fcc Cu and solid Br₂.", "r²SCAN binds monovalent Cu in halides too weakly against divalent Cu and the metal, by 0.3 to 0.5 eV for each Cu atom in our tests against measurement. So it makes the real CuCl, CuBr and CuI unstable, and halides with less Cu too stable.", "r²SCAN puts Cu's and Ag's filled d levels too high, so such a compound's gap is typically 1 to 2 eV too narrow, and can close."], "caution": "Some of these results are doubtful; see the notes after them.", "structure": {"cell": {"a": 5.353}, "sites": [["Cu", "4a", 0, 0, 0], ["Br", "4b", 0.5, 0.5, 0.5]], "relaxed_in": "r²SCAN", "before_relaxation": {"source": "a calculated one from the Materials Project", "space_group": "Fm-3m", "cell": {"a": 5.366}, "sites": [["Cu", "4a", 0, 0, 0], ["Br", "4b", 0.5, 0.5, 0.5]]}}, "values": {"formation_energy_eV_per_atom": -0.179, "energy_above_hull_meV_per_atom": 199, "cohesive_energy_eV_per_atom": 2.79, "band_gap_eV": 0.63, "gap_is_direct": false, "least_direct_gap_eV": 1.81, "density_g_per_cm3": 6.21, "volume_Å3_per_atom": 19.18, "magnetic_order": "none", "dimensions_of_bonding": 3, "is_polar": false, "nearest_neighbours_Å": {"Cu–Br": 2.68}, "neighbours": {"Cu": "6 Br at 2.68 Å [CuBr₆ octahedron]", "Br": "6 Cu at 2.68 Å"}, "shortest_distances_of_other_pairs_Å": {"Cu–Cu": 3.79}, "lowest_mixture_of_other_formulas": [{"formula": "Cu3Br4", "space_group": "P-43m", "share_of_atoms": 0.875, "formation_energy_eV_per_atom": -0.432, "structure_is_from": "OQMD"}, {"formula": "Cu", "share_of_atoms": 0.125}], "energy_above_that_mixture_meV_per_atom": 199}, "measured": ["Measured on CuBr (F-43m): band gap 3.08 eV.", "Measured on CuBr (zincblende, F-43m): band gap 3.0 eV (direct, approximate).", "Measured on CuBr (zincblende, F-43m): band gap 3.07 eV (4 K, two-photon absorption).", "Measured on CuBr (F-43m): band gap 2.94 eV (298 K).", "Measured on CuBr (γ, F-43m): band gap 3.08 eV (0 K, direct).", "Measured on CuBr (zinc blende, F-43m): band gap 2.91 eV (300 K).", "Measured on CuBr (F-43m): cohesive energy 135 kcal/mol (thermochemical cycle).", "Measured on CuBr (F-43m): cohesive energy 2.879 eV per atom.", "Measured on CuBr (F-43m): cohesive energy 557 kJ/mol, or 2.89 eV per atom (heats of formation).", "Measured on CuBr (F-43m): density 5 g/cm³.", "Measured on CuBr (zincblende, F-43m): density 5.169 g/cm³ (single crystal, 300 K, X-ray density).", "Measured on CuBr (γ, F-43m): density 5.137 g/cm³ (289 K, pycnometry).", "Measured on CuBr (sphalerite, F-43m): formation enthalpy -25.1 kcal/mol, or -0.544 eV/atom (298 K).", "Measured on CuBr (F-43m): formation enthalpy -24.98 kcal/mol.", "Measured on CuBr (F-43m): formation enthalpy -104.3 kJ/mol (298 K).", "Measured on CuBr (F-43m): volume 23.03 Å³/atom (diffraction).", "Measured on CuBr (F-43m): volume 23.09 Å³/atom (diffraction)."], "notes_on_the_results": {"notes": ["With a gap as narrow as this crystal's, r²SCAN can put the wrong valley lowest, as it does in Ge.", "Through its 6 Br, Cu shares edges with 12 Cu, and corners with 6 Cu (Cu–Br–Cu 180°).", "Another structure of this formula, one from Alexandria in space group I4/m, lies 193 meV per atom below the crystal. That structure has a formation energy of −0.372 eV per atom and 26.3 Å³ per atom, and is listed with 8 atoms in its primitive cell. On its own mesh of k-points, that structure's gap is 1.0 eV in r²SCAN.", "Another structure of this formula, a measured one (COD 9013929) in space group F-43m, lies 151 meV per atom below the crystal.", "No lower state came from starting with parallel or opposed spins.", "The band gap is indirect, from L to X. The least direct gap lies at X."]}, "run_times": {"relaxation_and_ground_state": ["r²SCAN single point, 6 runs: from 4 s (2 atoms, 6×6×6 k-mesh, spin-polarised) to 6 s (4 atoms, 256 k-points, spin-polarised, light settings) on 4 vCPUs (AMD EPYC), summing to 27 s.", "r²SCAN relaxation (2 atoms, 8×8×8 k-mesh, 5 steps): 5 s on 4 vCPUs (AMD EPYC).", "r²SCAN single point with band energies, 2 runs (2 atoms, 8×8×8 k-mesh): 4 s (bands at 6 k-points) and 6 s (bands at 108 k-points) on 4 vCPUs (AMD EPYC).", "Together these used 2.8 vCPU-minutes."]}}